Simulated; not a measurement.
{"step": "Ir(EtCp)(chd)* → Ir(EtCp)* + chd*", "covered_by": "H*, 10 in the cell, or 5.5 a nm²", "abbreviations": {"EtCp": "ethylcyclopentadienyl, C7H9", "chd": "1,3-cyclohexadiene, C6H8"}, "face": "Ir(211)", "about": "Part of a network of reactions for the thermal atomic layer deposition of Ir on itself. The slab was cut from the crystal at rev-vdW-DF2's lattice (a = 3.859 Å), and is 8.5 Å thick, with its lowest 50% of atoms held. It has (111) terraces three atoms wide, between (100) steps. In rev-vdW-DF2's tests of this slab with Cl, CO and an adatom, a finer k-mesh than the energies' moved an energy of adsorption by up to 0.008 eV (0.4%), a wider cell (where the site was the same) by 0.009 eV (0.5%), and more held layers by 0.02 eV (1.2%), where the percentages are of those energies' mean size.", "method": "Plane-wave PAW DFT in our DFT code. rev-vdW-DF2 made the structures and vibrations, from starts that learned potentials proposed, and r²SCAN+rVV10, optB88-vdW and RPBE are single points on those structures. optB88-vdW is close kin to rev-vdW-DF2, so their agreement shows little. RPBE has no dispersion, so it binds large fragments too weakly, to the slab and to each other. A star marks what is adsorbed. Energies are electronic, with no zero-point energy unless they say so. PET-MAD ran with D3 dispersion. The slab is Ir120, with its lowest 60 atoms held, in a cell of 1.82 nm² by 27.5 Å, with a dipole correction. Its k-mesh is 2×2 shifted for structures and 2×2 shifted for energies, which are extrapolated from a Gaussian smearing of 0.2 eV. Each energy had a search for lower electronic states. rev-vdW-DF2's also tested for a magnet, and the other methods have spin only where it found one. In a bond or a structure the slab's atoms are marked (s) and the layer's (l), and z is from the slab's highest atom under the layer alone. Atoms count as bonded within 1.22 times the sum of their covalent radii plus 0.1 Å, and hollows of different stacking aren't told apart. Wavenumbers are with the slab held still, so by the reduced mass the stretch of a bond to one of its atoms is too low, by up to about half where that atom is much the lighter. The layer is held still too, so the stretch of a heavy atom's bond to one of its light atoms can be several times too low. The layer's copies are spectators, and whatever the equation names is added to them. Every structure has that same count, which stay whole on the slab but are arranged anew, and its energy is taken against the layer alone, as its own search arranged it, which needn't be the lowest way. What is added can squeeze the spectators into the rest of a small cell, which can cost more than on a wide face at this coverage. Only a metal atom that is added, bare or in a complex, may bond to spectators, and not if one of its ligands is their like. Any other bond to one counts as another species, and so as another step. Whether such a layer would form, or last at a process's temperature, isn't tested here. Each reactant and product is at its lowest found, in a cell of its own with the whole layer. But Ir(EtCp)(chd)* was sought by landing the free molecule, so a lower form may lie behind a barrier. A path may pass through such a form, and the values still count from the given one.", "the_layer_alone_in_rev-vdW-DF2": {"copies_by_their_bonds": {"H to 2 Ir": 10}}, "search": "The learned potential PET-MAD began 32 scans, and refined the lowest. DFT tried 2 of its lowest paths, and a lower one may exist. Moves between sites, of the spectators too, are taken to be faster than the step.", "known_errors": ["Against 15 barriers of small molecules on Ru, Rh, Ir and NiAl, derived from measurements (three are those of functionals that match molecular beams, one of them RPBE), the mean absolute error was 0.41 eV (46% of the mean size) in rev-vdW-DF2, 0.50 (55%) in r²SCAN+rVV10, 0.35 (39%) in optB88-vdW and 0.16 (18%) in RPBE. On average rev-vdW-DF2 put the 7 from the gas 0.56 eV (77%) too low, the 5 splittings on the surface 0.29 eV (31%) too low and the 3 recombinations 0.28 eV (22%) too high. In rev-vdW-DF2, 29 differences between them of over 0.2 eV (0.87 on average) were 58% off, and 86% had the right sign. So rev-vdW-DF2 missed our pass mark (0.2 eV and 25%, with differences under 50% off and 85% right in sign). RPBE met it. Trends between faces are barely tested. No measured case had a halogen, a precursor or a large ligand, or was on Mo or a silicide.", "In all 26 whole reactions that were checked against tabulated enthalpies (of metal halides, carbonyls and RuO₄), all four methods put the way from the gaseous precursor to the film too far uphill, by a mean 1.6 to 1.9 eV a molecule (47% to 57% of the mean size). Their spread doesn't show this error, and how it's shared among the steps is unknown.", "That check is of clean faces. Among spectators only two values were checked, water's binding among O on Ru and CO's barrier to burning among O on Rh (with 0.44 of a layer, against the measured 0.5), and the mean absolute error was 0.18 eV (20% of the mean size) in rev-vdW-DF2, 0.33 (37%) in r²SCAN+rVV10, 0.18 (21%) in optB88-vdW and 0.27 (30%) in RPBE. These are too few for a pass.", "A lower arrangement may exist. A fragment that is no step's reactant has seldom had such a start.", "Of 161 random states and tops on covered faces, a search twice as long from another seed found one lower by over 0.1 eV for 29 (18%), by 1.12 eV at most, and only a higher one for 25. It found one for 1 of the 2 that had none.", "In 14 random cases with no spin in the narrower cells, VASP's r²SCAN+rVV10 gave the saddles' heights over their two ends within 0.008 eV of this program's on average (1.0% of their mean size), and 0.04 eV at worst."], "outcome": "The top is a saddle that was converged on DFT's forces, with a negative curvature along its mode. DFT relaxations from its two sides gave the structures before and after it. Those could stop at 0.05 eV/Å, so either may be a shelf and no true minimum. It's the highest point of a path of several stages, not all of which DFT followed. The saddle's mode hardly changes the reacting Ir–C distance, so it's mainly another motion, such as a turn, a slide or an approach to the slab.", "top_above_the_reactants_eV": {"covered": {"rev-vdW-DF2": 1.51, "r²SCAN+rVV10": 1.57, "optB88-vdW": 1.48, "RPBE": 1.5, "range": "0.09 eV, 6% of their mean size (0.09 eV without RPBE)"}, "clean": {"rev-vdW-DF2": 0.78, "r²SCAN+rVV10": 0.81, "optB88-vdW": 0.73, "RPBE": 0.61}}, "top_above_the_free_molecule_eV": {"covered": {"rev-vdW-DF2": -2.07, "r²SCAN+rVV10": -2.7, "optB88-vdW": -1.94, "RPBE": 1.18, "range": "3.88 eV, 197% of their mean size (0.76 eV without RPBE)", "signs": "differ, but only by RPBE's"}, "clean": {"rev-vdW-DF2": -4.19, "r²SCAN+rVV10": -4.88, "optB88-vdW": -4.11, "RPBE": -1.3}}, "rise_of_the_top_from_the_clean_face_eV": {"rev-vdW-DF2": 2.12, "r²SCAN+rVV10": 2.18, "optB88-vdW": 2.17, "RPBE": 2.49, "range": "0.37 eV, 17% of their mean size (0.06 eV without RPBE)", "signs": "agree"}, "entrance": "PET-MAD pressed the molecule through the layer onto the slab and lifted it off in several ways, and DFT relaxed only the highest point of the lowest one or two, with the height of its centre held and springs that keep its bonds from stretching far, which can raise it. A point whose layer then moved by over 0.8 Å is passed over, so the easiest way in may be lower. It lay 3.0 Å from the slab, and at -0.52 eV against the free molecule in rev-vdW-DF2. So no clear barrier over the gas was seen, but the potential may hide one further in.", "rates": {"about": "By transition-state theory, at kT/h over the highest in free energy of the top and the two sides, with no tunnelling, diffusion or count of equivalent paths. Where two fragments meet, a constant is per site, and is to be multiplied by both coverages. The adsorbate's atoms vibrate harmonically on a rigid slab, with imaginary modes and those under 50 cm⁻¹ raised to that, which understates the entropy of what is loosely bound. They leave out the layer's own vibrations and the entropy of its arrangements. The products apart have no energy here, so no rise to them is counted.", "°C": [200, 300, 400], "forward": {"rev-vdW-DF2_zero_point_change_to_the_top_eV": -0.14, "rev-vdW-DF2_prefactor_over_the_top_at_300_°C_per_s": "1.8e+13", "log10_rate_constant_per_s": {"rev-vdW-DF2": [-1.4, 1.2, 3.1], "r²SCAN+rVV10": [-2.1, 0.7, 2.6], "optB88-vdW": [-1.1, 1.5, 3.3], "RPBE": [-1.4, 1.3, 3.1], "range": [1.0, 0.8, 0.7], "range_without_RPBE": [1.0, 0.8, 0.7]}}, "from_the_gas": {"about": "Of an ideal gas that is trapped at every collision, and then either leaves or takes this step, on 15 sites a nm². It assumes a free way to where the path begins, which may be a ready hole in the layer, so the real chance may be orders of magnitude lower.", "collisions_per_site_and_s_at_10_Pa": [4200.0, 3800.0, 3500.0], "log10_chance_per_collision_if_the_way_in_is_free": {"rev-vdW-DF2": [0.0, 0.0, 0.0], "r²SCAN+rVV10": [0.0, 0.0, 0.0], "optB88-vdW": [0.0, 0.0, 0.0], "RPBE": [-17.9, -15.8, -14.3], "range": [17.9, 15.8, 14.3], "range_without_RPBE": [0.0, 0.0, 0.0]}}}, "in_rev-vdW-DF2": {"apart": {"Ir(EtCp)(chd)*": "Ir to 5 Ir; C to 1 Ir (×5)"}, "along_the_path": {"before": {"eV_against_the_top_on_the_structures_mesh": -1.52, "parting_Ir1–C20_Å": 2.17, "bonded": "Ir to 5 Ir; C to 1 Ir (×6)"}, "top": {"eV_against_the_top_on_the_structures_mesh": 0.0, "parting_Ir1–C20_Å": 3.56, "bonded": "Ir to 5 Ir; C to 1 Ir (×6); H to 1 Ir"}, "after": {"eV_against_the_top_on_the_structures_mesh": -1.5, "parting_Ir1–C20_Å": 3.93, "bonded": "Ir to 5 Ir; C to 1 Ir (×8)"}}, "at_the_top": {"bonds_to_the_slab_Å": {"Ir1–Ir(s)": [2.54, 2.62, 2.63, 2.68, 2.85], "C9–Ir(s)": [2.24], "C10–Ir(s)": [2.23], "C14–Ir(s)": [2.12], "C16–Ir(s)": [2.21], "C18–Ir(s)": [2.14], "H19–Ir(s)": [1.96], "C30–Ir(s)": [2.36]}, "own_bonds_Å": {"C2–C6": 1.53, "C6–C9": 1.51, "C9–C10": 1.45, "Ir1–C12": 2.16, "C10–C12": 1.52, "C12–C14": 1.52, "C9–C16": 1.49, "C14–C16": 1.52, "C18–H19": 1.15, "C18–C20": 1.47, "C20–C22": 1.35, "C22–C24": 1.49, "C24–C27": 1.54, "C18–C30": 1.47, "C27–C30": 1.52}, "bader_charge_e": -0.24, "bader_charges_e": {"Ir1": 0.08, "C2": 0.03, "C6": 0.07, "C9": -0.07, "C10": -0.09, "C12": -0.13, "C14": -0.1, "C16": -0.1, "C18": -0.15, "C20": -0.03, "C22": -0.02, "C24": 0.03, "C27": 0.05, "C30": -0.12}, "work_function_eV": {"the_layer_alone": 5.71, "with_it": 4.46}, "wavenumbers_cm-1": "151i 66 80 85 92 106 109 112 158 160 187 195 200 204 229 271 294 322 337 383 412 436 439 491 505 513 585 622 657 705 732 746 760 814 839 840 868 876 890 897 901 918 920 943 947 959 970 981 996 1036 1040 1085 1091 1122 1140 1150 1175 1181 1206 1216 1236 1236 1255 1272 1315 1319 1328 1347 1361 1368 1380 1400 1418 1438 1449 1569 2378 2661 2702 2842 2883 2887 2927 2958 2961 2974 2994 2997 3013 3027 3058 3063 3083", "to_the_nearest_spectators_Å": ["H19–H(l) 2.23", "H28–H(l) 2.50", "H19–H(l) 2.62"], "structure_Å": "Ir1 0.00 0.00 0.75; C2 6.27 -2.04 3.18; H3 7.06 -1.80 3.92; H4 6.75 -2.17 2.20; H5 5.84 -3.01 3.46; C6 5.22 -0.94 3.15; H7 5.68 0.05 3.00; H8 4.73 -0.89 4.15; C9 4.11 -1.13 2.14; C10 3.08 -0.14 1.91; H11 3.13 0.84 2.38; C12 1.73 -0.82 1.73; H13 1.17 -0.83 2.71; C14 2.16 -2.23 1.32; H15 1.43 -3.03 1.51; C16 3.58 -2.47 1.79; H17 3.72 -3.29 2.51; C18 -3.23 2.03 1.85; H19 -3.24 3.18 1.89; C20 -2.39 1.49 2.93; H21 -1.55 2.10 3.26; C22 -2.67 0.29 3.49; H23 -2.03 -0.09 4.29; C24 -3.76 -0.57 2.96; H25 -4.12 -1.29 3.71; H26 -3.31 -1.20 2.14; C27 -4.94 0.22 2.38; H28 -5.58 -0.45 1.78; H29 -5.56 0.58 3.22; C30 -4.55 1.46 1.59; H31 -5.36 2.22 1.57; Ir(s) -0.39 1.51 -1.37; Ir(s) 0.17 -1.21 -1.47; Ir(s) 2.03 0.65 -0.78; Ir(s) -2.56 1.07 0.06; Ir(s) -2.02 -1.60 0.01; Ir(s) 4.35 -0.27 0.09; Ir(s) 2.57 -2.11 -0.76; Ir(s) 4.89 -2.98 0.09; Ir(s) -3.14 3.77 0.02; Ir(s) -5.02 1.92 -0.68; H(l) -3.04 5.25 1.08; H(l) -7.50 0.07 0.27; H(l) -1.38 4.02 0.25"}}, "notes": ["The clean face's top is no saddle."], "doubts": ["Some of these results are doubtful; see the notes after them."], "notes_on_the_results": {"doubts": ["Ir(EtCp)(chd)* has a ring that lies on the surface, and holds its Ir by only one carbon, so it's well on the way to splitting.", "Ir(EtCp)(chd)* on the clean face has a ring that lies on the slab, and holds its Ir by only one carbon, so it's well on the way to splitting."]}, "run_times": ["a search for a fragment's layers with the learned potential PET-MAD (163 atoms): 3,599 s on 16 vCPUs (AMD EPYC).", "anneals by molecular dynamics, and relaxations with a learned potential, and not DFT (130 atoms): 64 s on one shared H100.", "relaxations with a learned potential, and not DFT (130 atoms): 1 s on one shared H100.", "rev-vdW-DF2 relaxation of a slab in our DFT code, 4 runs (130 atoms): 131 to 173 s each on 16 vCPUs (AMD EPYC).", "rev-vdW-DF2 single point on a slab in our DFT code, with a search for lower electronic states, 4 runs (130 to 161 atoms): 123 to 670 s each on 16 vCPUs (AMD EPYC, Intel Xeon).", "a search for a fragment's poses with the learned potential PET-MAD (151 atoms): 2,101 s on 16 vCPUs (AMD EPYC).", "a search for a step's saddles with the learned potential PET-MAD, 2 runs (151 to 161 atoms): 3,741 to 8,267 s each on 16 vCPUs (AMD EPYC, Intel Xeon).", "a search for a fragment's poses among spectators with the learned potential PET-MAD (161 atoms): 2,455 s on 16 vCPUs (Intel Xeon).", "rev-vdW-DF2 search for a saddle and its ends in our DFT code, with the learned potential PET-MAD choosing the steps (161 atoms): 2,321 s on 16 vCPUs (AMD EPYC).", "r²SCAN+rVV10 single point on a slab in our DFT code, with a search for lower electronic states, 2 runs (130 to 161 atoms): 235 to 327 s each on 16 vCPUs (AMD EPYC).", "optB88-vdW single point on a slab in our DFT code, with a search for lower electronic states, 2 runs (130 to 161 atoms): 80 to 130 s each on 16 vCPUs (AMD EPYC, Intel Xeon).", "RPBE single point on a slab in our DFT code, with a search for lower electronic states, 2 runs (130 to 161 atoms): 65 to 123 s each on 16 vCPUs (AMD EPYC).", "rev-vdW-DF2 force constants of an adsorbate by finite differences in our DFT code, 6 runs (161 atoms): 1,325 to 2,130 s each on 16 vCPUs (AMD EPYC, Intel Xeon)."]}